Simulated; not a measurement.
{"formula": "BaAu2", "space_group": "I4_1/amd", "property": "band gap", "method": {"name": "HSE06, without phonons or spin–orbit coupling", "program": "dft", "known_error": "In our tests HSE06 closed several narrow gaps, of up to 0.3 eV, and an optical one of 0.75 eV. A zero can also be false where the real crystal has a lower symmetry."}, "caution": "The crystal's structure or ground state is in some doubt; see the notes after the results.", "values": {"band_gap_eV": 0.0, "band_gap_with_spin_orbit_eV": null}, "structure": {"origin_choice": 2, "cell": {"a": 4.493, "c": 17.288}, "sites": [["Ba", "4a", 0, 0.75, 0.125], ["Au", "8e", 0, 0.25, 0.2959]], "relaxed_in": "r²SCAN", "starting_structure": "a calculated one from the Alexandria database"}, "ground_state": {"method": "r²SCAN", "program": "dft", "energy_above_hull_meV_per_atom": 18, "band_gap_eV": 0.0, "band_gap_with_spin_orbit_eV": 0.0, "magnetic_order": "none"}, "notes_on_the_results": {"notes": ["HSE06 with spin–orbit coupling wasn't run, since so plain a metal would have no gap with it either.", "The remaining notes are on the crystal's structure and ground state.", "The crystal lies 18 meV per atom above another structure of this formula, a measured one (COD 1510358) in space group P6/mmm."]}, "run_times": {"this_property": ["HSE06 single point with band energies (6 atoms, 147 k-points, bands at 6 k-points): 16 s on 16 vCPUs (AMD EPYC)."]}}